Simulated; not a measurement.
{"formula": "CuMoO4", "space_group": "P-1", "property": "surface energy and band edges", "of": {"face": "(1 0 1)", "termination": "O, with O at 1.17 Å beneath it as cut"}, "method": {"name": "r²SCAN on a slab, with HSE06 for the band edges that are marked so", "program": "dft", "known_error": "Magnets with a gap are untested, and on ten faces of other crystals ionisation energies were on average 0.8 eV too low in r²SCAN and 0.4 eV off in HSE06, and up to 1.7 and 1.1 too low."}, "notes": ["The slab was started in the crystal's magnetic order, and no other was tried at the face.", "The band edges are the crystal's own, and leave out the face's states in the gap.", "The moments are sizes, for each element's outermost atoms, however deep those lie. Each is within a sphere whose radius is about 0.4 of its atom's shortest bond, so a change in that bond at the face changes the value by that alone.", "The cut isn't flat, but goes round some atoms.", "The cut breaks 17.8 Cu–O (1.93 to 2.45 Å) bonds per nm², for the two new faces together.", "The slab's atoms weren't shaken in DFT, so any distortion that orders the orbitals at the face may have been missed. In our tests with a U on six faces whose ions have a choice of orbitals, shaking lowered two surface energies, by 12 and 23%.", "The slab is bare and stoichiometric. A learned potential (PET-OMat) chose its cut and starting positions, from which r²SCAN relaxed it, with its middle held. A reconstruction may have been missed.", "The remaining notes are on the crystal's structure and ground state.", "A non-collinear magnetic order, of which none was calculated, may be lower.", "r²SCAN can choose the wrong magnetic order, or give one to a crystal that really has none."], "caution": "The crystal's structure or ground state is in some doubt; see the notes after the results.", "values": {"surface_energy_J_per_m2": 0.56, "ionisation_energy_eV": 7.92, "electron_affinity_eV": 6.68, "ionisation_energy_hse06_eV": 9.11, "electron_affinity_hse06_eV": 5.74, "gap_at_face_eV": 1.02, "empty_surface_states_below_conduction_bottom_eV": 0.22, "tensile_surface_stress_averaged_over_directions_N_per_m": 0.4, "outer_atoms_move_out_from_slab_middle_A": {"O": 0.0}, "moment_within_spheres_of_topmost_atoms_μB": {"Cu": 0.61}, "their_moment_within_spheres_in_the_crystal_μB": {"Cu": 0.65}}, "structure": {"cell": {"a": 4.743, "b": 4.86, "c": 5.881, "alpha": 88.53, "beta": 80.57, "gamma": 86.95}, "sites": [["Cu", "2i", 0.011, 0.2476, 0.3465], ["Mo", "2i", 0.464, 0.2565, 0.8247], ["O", "2i", 0.2337, 0.9027, 0.3795], ["O", "2i", 0.2482, 0.4317, 0.6466], ["O", "2i", 0.2807, 0.9543, 0.9085], ["O", "2i", 0.2885, 0.4261, 0.1225]], "relaxed_in": "r²SCAN", "starting_structure": "a measured one from the Crystallography Open Database", "slab": {"atoms": 120, "thickness_A": 19.8, "surface_cell": {"a": 8.4, "b": 8.52, "gamma": 70.1}}}, "ground_state": {"method": "r²SCAN", "program": "dft", "energy_above_hull_meV_per_atom": 0, "magnetic_order": "antiferromagnetic"}, "notes_on_the_results": {"notes": ["The remaining notes are on the crystal's structure and ground state.", "Without a U, the gap in r²SCAN of a compound with moments on an open d shell can be several times too narrow."]}, "run_times": {"this_property": ["The learned potential PET-OMat, first guess at the structure, which DFT may not use (24 atoms): 14 s on 4 vCPUs (Intel Xeon).", "The learned potential PET-OMat, screening and relaxations of candidate slabs, 4 runs: from 89 s (at most 96 atoms, 1 face) to 7.5 min (at most 96 atoms, 12 faces) on 16 vCPUs, summing to 16 min.", "r²SCAN relaxation in a fixed cell, 6 runs (spin-polarised, cell with vacuum): from 5.9 min (48 atoms, 9 k-points, 6 steps) to 27 min (120 atoms, 9 k-points, 4 steps) on 16 vCPUs, summing to 1.7 h.", "r²SCAN single point, 12 runs (spin-polarised): from 26 s (24 atoms, 60 k-points) to 36 min (144 atoms, 8 k-points, cell with vacuum) on 16 vCPUs, summing to 93 min.", "r²SCAN single point with band energies, 4 runs (spin-polarised): from 23 s (24 atoms, 36 k-points, bands at 1 k-point) to 68 min (120 atoms, 16 k-points, bands at 20 k-points, cell with vacuum) on 16 vCPUs (AMD EPYC), summing to 2.1 h.", "HSE06 single point with band energies (24 atoms, 36 k-points, bands at 2 k-points, spin-polarised): 7.0 min on 16 vCPUs (Intel Xeon).", "HSE06 single point (48 atoms, 4 k-points, spin-polarised, cell with vacuum): 19 min on 16 vCPUs (AMD EPYC).", "HSE06 single point, 2 runs (spin-polarised, cell with vacuum): 28 min (96 atoms, 2 k-points) and 96 min (72 atoms, 4 k-points) on 32 vCPUs.", "Together these used 165 vCPU-hours.", "These runs were for 3 cuts of its faces together."]}}